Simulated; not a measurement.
{"formula": "RbAu4In2", "space_group": "I4/mcm", "property": "optical response and colour of a metal", "method": {"name": "r²SCAN", "program": "dft", "known_error": "In our tests on 21 metals, its reflectance near 633 nm missed the measured one by 4 percentage points in the median, but by 19 to 28 in copper, TiN and AuAl₂, and in an earlier test by 38 in VN."}, "notes": ["The spectrum is that of independent particles, without local fields or spin–orbit coupling. The free electrons' damping isn't calculated, but taken as 0.1 eV. The transitions between bands are smeared by 0.1 eV, and their lifetimes, which would smooth peaks and dips, are left out.", "A reflectance is a flat surface's at normal incidence, and the colour is that of its mirror reflection in daylight. They and ε are means over polarisations. The film is free-standing and has that mean ε, and the sunlight is AM1.5G. The sphere is far smaller than the wavelength, and a value for a range is a mean over photon energy. The dip is the lowest clear local minimum from 390 to 750 nm, and its place is only rough.", "r²SCAN puts the filled d bands of Au too high, so any transitions from them begin too low, in a true metal by some tenths of an eV.", "The lowest plasmon is taken as the first energy at which ε₁ rises through zero with an ε₂ under 2, or under 5 if that zero is sharp. The strongest peak of energy loss can lie far higher. Over 8 eV ε₁ often grazes zero, so the plasmon can be many eV wide, and another zero could have counted. Its energy hasn't been tested against measurement."], "structure": {"cell": {"a": 8.911, "c": 8.351}, "sites": [["Rb", "4a", 0, 0, 0.25], ["Au", "16l", 0.1523, 0.6523, 0.165], ["In", "8h", 0.359, 0.859, 0]], "relaxed_in": "r²SCAN", "starting_structure": "a measured one from the Crystallography Open Database"}, "values": {"unscreened_plasma_energy_of_free_electrons_eV": 4.86, "least_unscreened_plasma_energy_over_polarisations_eV": 3.92, "polarisation_of_plasmon_and_onset": "along c", "lowest_plasmon_eV": 8.69, "interband_onset_eV": null, "reflectance_percent": {"450 nm": 54, "550 nm": 56, "633 nm": 50, "650 nm": 53}, "permittivity_at_633_nm": {"ε1": -3.0, "ε2": 11}, "dip_in_reflectance": {"wavelength_nm": 480, "reflectance_percent": 49}, "interband_ε2": {"0.5 eV": 103, "0.75 eV": 41, "1 eV": 20, "1.25 eV": 13, "1.5 eV": 11, "2 eV": 12, "3 eV": 7.9, "5 eV": 3.7}, "plasmonic_quality_−ε1/ε2_at_633_nm": 0.28, "colour_CIELAB": {"L*": 79, "a*": -1, "b*": 2, "C*": 2}, "sunlight_absorbed_by_an_opaque_piece_percent": 33, "daylight_through_a_10_nm_film_percent": 35, "width_of_hyperbolic_range_eV": 0.0, "absorption_of_a_small_sphere_in_water_um2_per_um3": {"400 to 700 nm": 24, "700 to 1350 nm": 5.8}, "mean_interband_ε2_from_800_to_2500_nm": 30}, "ground_state": {"method": "r²SCAN", "program": "dft", "energy_above_hull_meV_per_atom": 2, "magnetic_order": "none"}, "notes_on_the_results": {"notes": ["The free electrons' plasma energy is 4.86 eV (3.9 across c and 6.3 along c). The plasmon is given for light polarised along c, where the crystal conducts best. That polarisation's ε₁ first rises through zero at 6.19 eV, but with an ε₂ of 2.3 that is too damped to count as a plasmon. With such a loss a zero counts only if its width is under a fifth of its energy, and this one's width is 2.37 eV. The lowest zero that is sharp, or has little loss, is the plasmon at 8.69 eV.", "Up to 8 eV, the mean ε₂ of the transitions between bands has a local peak of 14 at 2.1 eV. For light polarised along c, the ε₂ of the transitions between bands is already over 1 at 0.3 eV, the lowest energy that is looked at, so no onset is given. A clear window, in which it stays under 1 just above the plasmon, is looked for only where the plasmon lies under 5 eV.", "At 633 nm, depending on the polarisation, it reflects 52% across c and 47% along c, a contrast of 5 points.", "Between 0.5 and 5 eV, a small sphere of it in water absorbs with its most prominent peak at 1.89 eV, where its cross-section for each volume is 22 μm² per μm³ and ε is −5.5 + 6.1i for the polarisation that absorbs most. By 5 eV that cross-section has risen further, to 107. The sphere's plasmon needs ε₁ near −3.5 and a small ε₂.", "From 6.57 eV to 8 eV, the highest that is looked at, ε₁ is negative for one polarisation and positive for another, and that is the widest of several such stretches. But to count as hyperbolic it has to be larger in size than ε₂ in both, and no such range is 0.05 eV wide. Within that stretch it comes nearest at 7.17 eV, where ε is 0.85 + 2.9i across c and −0.70 + 2.3i along c."]}, "run_times": {"this_property": ["r²SCAN single point with independent-particle optics (14 atoms, 192 k-points, 206 bands, k·p interpolation between the k-points): 3.4 min on 4 vCPUs (AMD EPYC)."]}}